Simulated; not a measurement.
{"formula": "Tl3AgMn2Cl8", "space_group": "P-3m1", "property": "Bader charges", "method": {"name": "r²SCAN+U+rVV10 (U = 1.7 eV on Mn), with Bader's analysis of the density", "program": "our DFT code", "known_error": "In our tests on over 100 crystals, our DFT code's and VASP's mean charges of an element differed by 0.01 e in the median, and by about 0.3 e at most, in perchlorates, where our DFT code's match a calculation with all the electrons."}, "notes": ["A Bader charge is not an oxidation state: in a salt it's usually smaller, and in an alloy it also counts how the atoms share the space.", "Our own script averages the atoms' charges, and gives any maximum of the density on a bond between two like atoms of a non-metal or metalloid to those atoms.", "The values leave out spin–orbit coupling.", "The remaining notes are on the crystal's structure and ground state.", "In our tests on five chlorides and bromides, the gap in r²SCAN with a U was up to 1.5 eV too narrow.", "With spin–orbit coupling a gap in r²SCAN+U+rVV10 is usually too narrow, so it needn't be nearer the real one than the gap without.", "r²SCAN+U+rVV10 can choose the wrong magnetic order, or give one to a crystal that really has none."], "caution": "The crystal's structure or ground state is in some doubt; see the notes after the results.", "structure": {"cell": {"a": 7.098, "c": 9.047}, "sites": [["Tl", "1a", 0, 0, 0], ["Tl", "2d", "1/3", "2/3", 0.396], ["Ag", "1b", 0, 0, 0.5], ["Mn", "2d", "1/3", "2/3", 0.8154], ["Cl", "2d", "1/3", "2/3", 0.0701], ["Cl", "6i", 0.1624, 0.8376, 0.6973]], "relaxed_in": "r²SCAN+U+rVV10 (U = 1.7 eV on Mn)", "starting_structure": "a calculated one from the Alexandria database"}, "values": {"mean_charges_e": {"Tl": 0.8, "Ag": 0.64, "Mn": 1.4, "Cl": -0.73}, "mean_basin_volumes_Å3": {"Tl": 33.0, "Ag": 18.3, "Mn": 13.6, "Cl": 31.3}}, "ground_state": {"method": "r²SCAN+U+rVV10", "program": "our DFT code", "energy_above_hull_meV_per_atom": 90, "magnetic_order": "antiferromagnetic"}, "notes_on_the_results": {"notes": ["The remaining notes are on the crystal's structure and ground state.", "The ground state's band edges weren't searched for again with spin–orbit coupling, so its gap with that may be too wide."]}, "run_times": {"this_property": ["Our DFT code, r²SCAN+U+rVV10 single point with Bader charges (28 atoms, 72 k-points, spin-polarised): 97 s on 16 vCPUs (Intel Xeon)."]}}